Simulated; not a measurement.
{"formula": "Hf3Co8Zn", "space_group": "R3m", "property": "relaxed structure and formation energy", "method": {"name": "r²SCAN", "program": "dft", "known_error": "On magnetic metals in our tests, it missed measured formation enthalpies by 0.08 eV per atom and volumes by 2% on average. Its competing phases and elements may have used any of our builds. Put on one zero, their energies agreed within 0.13 meV per atom in nine of ten, but about one magnetic run in fifty ended in another state."}, "notes": ["A learned potential took the relaxation's first steps, and DFT finished it. No distortion of lower symmetry was looked for, except any that an order of spins or orbitals brings, so the crystal may be unstable against one.", "The values with spin–orbit coupling rest on a further run, with no atom moved and the spins started along c. All the others leave it out.", "The hull is built from a list of measured and predicted phases of these elements, in the same method. Most of those were relaxed by a learned potential and then loosely by DFT, which in a few left the potential's cell as it was.", "In our tests the cohesive energies of 22 transition metals missed by 0.4 eV per atom on average, and a compound carries its elements' errors in proportion.", "The states at the Fermi level are averaged over about 0.1 eV.", "A label such as Hf1 counts that element's sites, in the structure's order.", "The formation energy is relative to hcp Hf, ferromagnetic fcc Co (lower in r²SCAN than its usual form) and hcp Zn.", "Our list of phases has no other structure of this formula, so none was compared.", "r²SCAN puts the magnetic metals Cr, Fe and Co too low in energy beside many of their compounds, so one that has been made can seem unstable, most of all where that element is among its competing phases. In our tests, the formation energies of CoSb, Co₂P, Zr₂Co, HfCo₂, FeGe, FeSi and Cr₃Si lay about 0.1 to 0.2 eV per atom above measured ones, but those of Pt's alloys with Cr or Fe (CrPt₃, FePt, FePt₃ and Fe₃Pt) lay about as far below.", "r²SCAN can give a metal moments that are too large, or that the real one lacks, and can choose the wrong order."], "values": {"formation_energy_eV_per_atom": -0.234, "energy_above_hull_meV_per_atom": 9, "cohesive_energy_eV_per_atom": 5.1, "band_gap_eV": 0.0, "states_at_fermi_level_per_eV_per_atom": 0.97, "unenhanced_sommerfeld_coefficient_mJ_per_K2_per_mol_of_atoms": 2.29, "density_g_per_cm3": 11.23, "volume_Å3_per_atom": 13.21, "magnetic_order": "ferromagnetic", "kind_of_order_is_decided_in_this_method": true, "net_moment_μB_per_formula_unit": 9.44, "formation_energy_with_spin_orbit_eV_per_atom": -0.238, "band_gap_with_spin_orbit_eV": 0.0, "states_at_fermi_level_with_spin_orbit_per_eV_per_atom": 0.96, "dimensions_of_bonding": 3, "is_polar": true, "nearest_neighbours_Å": {"Co–Co": 2.4, "Hf–Co": 2.73, "Co–Zn": 2.76}, "neighbours": {"Hf1": "12 Co (3 at 2.73, 3 at 2.81 and 6 at 2.88 Å), 3 Zn at 2.90 Å and 1 Hf at 3.03 Å", "Hf2": "12 Co (6 at 2.81, 3 at 2.83 and 3 at 2.87 Å) and 4 Hf (3 at 3.02 and 1 at 3.03 Å)", "Hf3": "12 Co (6 at 2.75, 3 at 2.86 and 3 at 2.97 Å), 1 Zn at 2.88 Å and 3 Hf at 3.02 Å", "Co1": "6 Co (3 at 2.40 and 3 at 2.42 Å), 3 Hf at 2.81 Å and 3 Zn at 2.81 Å [icosahedron]", "Co2": "6 Co (3 at 2.41 and 3 at 2.42 Å) and 6 Hf (3 at 2.83 and 3 at 2.86 Å) [icosahedron]", "Co3": "6 Co (3 at 2.40 and 3 at 2.42 Å), 1 Zn at 2.76 Å and 5 Hf (2 at 2.81, 2 at 2.88 and 1 at 2.97 Å) [icosahedron]", "Co4": "6 Co (2 at 2.40, 1 at 2.41 and 3 at 2.42 Å), 4 Hf (1 at 2.73, 2 at 2.75 and 1 at 2.87 Å) and 2 Zn at 2.87 Å [icosahedron]", "Zn": "12 Co (3 at 2.76, 3 at 2.81 and 6 at 2.87 Å) and 4 Hf (1 at 2.88 and 3 at 2.90 Å)"}, "lowest_mixture_of_other_formulas": [{"formula": "Hf6Co23", "space_group": "Fm-3m", "share_of_atoms": 0.711, "formation_energy_eV_per_atom": -0.211, "structure_is_from": "the Materials Project"}, {"formula": "HfCoZn", "space_group": "Cmcm", "share_of_atoms": 0.25, "formation_energy_eV_per_atom": -0.308, "structure_is_from": "Alexandria"}, {"formula": "HfCo", "space_group": "Pm-3m", "share_of_atoms": 0.039, "formation_energy_eV_per_atom": -0.412, "structure_is_from": "the Materials Project"}], "energy_above_that_mixture_meV_per_atom": 9}, "structure": {"cell": {"a": 4.819, "c": 23.647}, "sites": [["Hf", "3a", 0, 0, 0], ["Hf", "3a", 0, 0, 0.128], ["Hf", "3a", 0, 0, 0.5112], ["Co", "3a", 0, 0, 0.3173], ["Co", "3a", 0, 0, 0.817], ["Co", "9b", 0.1663, 0.8337, 0.4], ["Co", "9b", 0.166, 0.834, 0.9005], ["Zn", "3a", 0, 0, 0.6328]], "relaxed_in": "r²SCAN", "before_relaxation": {"source": "a calculated one from the Alexandria database", "space_group": "R3m", "cell": {"a": 4.819, "c": 23.66}, "sites": [["Hf", "3a", 0, 0, 0], ["Hf", "3a", 0, 0, 0.1284], ["Hf", "3a", 0, 0, 0.5117], ["Co", "3a", 0, 0, 0.3168], ["Co", "3a", 0, 0, 0.8171], ["Co", "9b", 0.167, 0.833, 0.4005], ["Co", "9b", 0.1675, 0.8325, 0.9007], ["Zn", "3a", 0, 0, 0.6328]]}}, "notes_on_the_results": {"notes": ["The relaxed crystal is itself among the listed phases, one from Alexandria."]}, "run_times": {"relaxation_and_ground_state": ["The learned potential PET-OMat, first guess at the structure, which DFT may not use (12 atoms): 12 s on 4 vCPUs (AMD EPYC).", "r²SCAN single point, 9 runs (12 atoms): from 16 s (64 k-points, spin-polarised) to 45 s (256 k-points, spin-polarised, light settings) on 4 vCPUs (AMD EPYC), summing to 5.1 min.", "r²SCAN single point, 17 runs (spin-polarised): from 20 s (24 atoms, 128 k-points, light settings) to 86 s (24 atoms, 392 k-points) on 16 vCPUs (AMD EPYC), summing to 12 min.", "r²SCAN relaxation, 6 runs (spin-polarised): from 23 s (12 atoms, 256 k-points, 5 steps) to 1.9 min (24 atoms, 120 k-points, 7 steps) on 16 vCPUs (AMD EPYC), summing to 4.8 min.", "r²SCAN single point (12 atoms, 256 k-points, spin-polarised, light settings): 2.5 min on 4 vCPUs (AMD EPYC).", "r²SCAN single point with band energies (12 atoms, 784 k-points, bands at 154 k-points, spin-polarised): 51 s on 16 vCPUs (AMD EPYC).", "r²SCAN single point with density of states (12 atoms, 108 k-points, 864-point k-mesh for the density of states, spin-polarised): 22 s on 16 vCPUs (AMD EPYC).", "r²SCAN+SOC single point with density of states (12 atoms, 108 k-points, 864-point k-mesh for the density of states): 66 s on 16 vCPUs (AMD EPYC).", "Together these used 5.5 vCPU-hours."]}}